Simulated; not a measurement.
{"compound": "Ba(C9H23N3)(C2H12B2N)2", "formula": "C13H47B4BaN5", "g_per_mol": 454.1, "ligands_with_charges_guessed_from_their_bond_lengths": {"C9H23N3": "CN(C)CCN(C)CCN(C)C, bound by 3 N", "C2H12B2N": "[BH3-][N+]([BH3-])(C)C, bound by 2 B and 4 H"}, "crystal": "The start is a measured structure (at 193 K, Scott R. Daly et al., 2012, doi:10.1021/ic2016879; COD 4329404). As it's used here, it's in P2_1/c and is made of molecules, with 4 C13H47B4BaN5 in a primitive cell.", "method": "Plane-wave PAW DFT in VASP 6.6.1, at 520 eV, without spin–orbit coupling. rev-vdW-DF2 relaxed the crystal, with its cell and in its starting symmetry unless a mode at Γ proved clearly unstable, and the free molecule. r²SCAN-D4, r²SCAN+rVV10 and, in all but the dearest crystals, PBE0-D4 are single points on those structures. The compound is taken to stay this crystal and to evaporate whole: melting, other crystal forms, the loss of a ligand and decomposition weren't calculated, so a value doesn't show that it can be sublimed. Each molecule is in a cube that keeps it over 9 Å from its images, with a dipole correction. The crystal's k-mesh is 2×1×1 for its energies, in a primitive cell of 9.3×14.5×18.6 Å, and repeats over at least 10.5 Å for its relaxation. PBE0's exact exchange is cut off at 7 Å in both phases. No larger or smaller molecule was tried in the vapour. Its vibrations weren't calculated, so it has no vapour pressure, and the crystal's stability is untested.", "known_errors": ["In a check against measurements, rev-vdW-DF2 met our marks for enthalpies and temperatures, but missed our mark for changes between like compounds. They're mostly halides, carbonyls, cyclopentadienyls and β-diketonates, with no amide or alkoxide. Some vibrations, single points and gases' shapes were redone after its first scores.", "On 69 measured crystals the enthalpy's mean error was 13% in rev-vdW-DF2, 13% in r²SCAN-D4, 19% in r²SCAN+rVV10 and 11% in PBE0-D4, with biases of +8%, +3%, +17% and +3%. Part of that is the measurements', as two of one compound differ by 13% on average, in the 39 that have several. In rev-vdW-DF2 the change between 92 like pairs was off by 14 kJ/mol (81% of its mean size), with the right sign in 40 of the 53 changes of 10 kJ/mol or more.", "On 29, the kelvins at which a measured pressure is reached were off by 8%, 12%, 8% and 12%, in that order of methods, and the pressures by a mean 1.0, 1.6, 1.0 and 1.7 powers of ten. For the 16 metal-organics, hypothetical packings included, log10 of the calculated pressure over the measured one averaged +1.2, +1.9, +0.1 and +2.4, and 9 M(acac)3's entropies of sublimation were 12 to 20% too high, which r²SCAN+rVV10's high enthalpies offset.", "Hypothetical packings were off by 24% in 25 enthalpies and 15% in 6 temperatures, in rev-vdW-DF2. The worst temperature, ZrBr4's, was off by -44%.", "A second DFT program, our DFT code, repeated 44 early crystals' static energies on the same structures. It differed by a mean 1.5% in r²SCAN+rVV10, but was always lower in rev-vdW-DF2: by 4 to 7% for compounds with carbon, and by up to 18% for halides.", "In small crystals, 680 eV (six tested) or finer grids (five) moved the static energies by 0.6% at most. Another 3 Å on the least vacuum and the mesh's least repeat (eleven) moved them by up to 0.3%, or 2% in SbI3. A larger cell for the vibrations moved six crystals' entropies by up to 1.6%, and their lowest optical modes by up to 7%, but in 39 whose first cell had forces of over 0.04 eV/Å it moved the entropy by up to 6%, and in 17 of those a low mode by 10 to 58%. ", "For a random 30 early molecules of over 35 atoms, a longer search of the gas's shapes, from another seed, gained at most 0.6 kJ/mol (0.3% of the static energy). "], "spin": {"net_unpaired_electrons": "0", "about": "No other spin of the crystal's own molecule was calculated."}, "sublimation": [{"change": "Ba(C9H23N3)(C2H12B2N)2, crystal → Ba(C9H23N3)(C2H12B2N)2, gas", "static_energy_kJ_per_mol": {"rev-vdW-DF2": 155.6, "r²SCAN-D4": 135.2, "r²SCAN+rVV10": 154.7, "PBE0-D4": 130.6, "range": "25.0 kJ/mol, 17% of their mean size"}, "enthalpy_at_298_K_kJ_per_mol_guessed_as_2RT_less": {"rev-vdW-DF2": 150.6, "r²SCAN-D4": 130.2, "r²SCAN+rVV10": 149.8, "PBE0-D4": 125.7, "range": "24.9 kJ/mol, 18% of their mean size"}}], "parts_of_the_first_static_energy_kJ_per_mol": {"parting_the_rigid_molecules_in_rev-vdW-DF2": 163.3, "their_relaxing_in_the_gas_in_rev-vdW-DF2": -7.7, "the_D4_term_of_r²SCAN-D4": 78.6, "the_D4_term_of_PBE0-D4": 120.9}, "in_rev-vdW-DF2": {"mean_bonds_Å": {"measured": {"Ba–N": 2.901, "Ba–B": 3.189}, "relaxed_crystal": {"Ba–N": 2.921, "Ba–B": 3.178}, "gas": {"Ba–N": 2.97, "Ba–B": 3.145}}, "crystal": {"density_g_per_cm3": 1.211, "short_contacts_between_molecules_Å": {"B···H": 2.76, "H···H": 2.13, "C···B": 3.61}, "space_group": "P2_1/c", "hall_symbol": "-P 2ybc", "cell_Å_and_degrees": [9.289, 18.646, 16.299, 90.0, 118.065, 90.0], "fractional_sites": "Ba 0.5843 0.7805 0.9257; N 0.5790 0.9182 0.7551; N 0.8925 0.6296 0.0265; N 0.2975 0.6870 0.8471; N 0.6489 0.8634 0.0892; N 0.2972 0.8287 0.9426; C 0.7015 0.9248 0.7213; C 0.4538 0.9747 0.7095; C 0.0710 0.6337 0.0607; C 0.8516 0.5557 0.0424; C 0.2721 0.6661 0.7542; C 0.3367 0.6233 0.9071; C 0.6913 0.8134 0.1673; C 0.7862 0.9123 0.1113; C 0.2175 0.8843 0.8711; C 0.1512 0.7236 0.8405; C 0.5019 0.9050 0.0714; C 0.1856 0.7677 0.9265; C 0.3479 0.8595 0.0359; B 0.4948 0.8414 0.7268; B 0.6679 0.9299 0.8650; B 0.8002 0.6469 0.9179; B 0.8463 0.6845 0.0848; H 0.6417 0.9185 0.6452; H 0.7928 0.8821 0.7525; H 0.7623 0.9775 0.7413; H 0.3615 0.9708 0.7334; H 0.3938 0.9676 0.6334; H 0.5107 0.0282 0.7273; H 0.1370 0.6167 0.1338; H 0.1037 0.6895 0.0560; H 0.1064 0.5996 0.0178; H 0.8834 0.5173 0.0022; H 0.7199 0.5524 0.0192; H 0.9190 0.5423 0.1170; H 0.3852 0.6426 0.7599; H 0.2401 0.7137 0.7090; H 0.1730 0.6257 0.7211; H 0.2332 0.5847 0.8797; H 0.3639 0.6385 0.9783; H 0.4448 0.5965 0.9104; H 0.7042 0.8419 0.2301; H 0.8072 0.7868 0.1838; H 0.5987 0.7713 0.1492; H 0.7558 0.9502 0.0537; H 0.8938 0.8811 0.1213; H 0.8185 0.9431 0.1763; H 0.1071 0.9056 0.8728; H 0.1811 0.8626 0.8014; H 0.3026 0.9288 0.8827; H 0.0546 0.6839 0.8297; H 0.1013 0.7581 0.7782; H 0.4863 0.9471 0.0204; H 0.5194 0.9329 0.1356; H 0.0669 0.7864 0.9202; H 0.2417 0.7332 0.9888; H 0.3677 0.8149 0.0844; H 0.2486 0.8931 0.0355; H 0.4318 0.8337 0.6421; H 0.7317 0.9893 0.8838; H 0.8422 0.6032 0.8770; H 0.9236 0.6701 0.1676; H 0.3892 0.8374 0.7524; H 0.6010 0.7956 0.7656; H 0.5639 0.9252 0.8917; H 0.7734 0.8830 0.9013; H 0.6518 0.6420 0.8902; H 0.8365 0.7083 0.9062; H 0.6991 0.6790 0.0597; H 0.8816 0.7455 0.0704"}, "gas": {"Ba(C9H23N3)(C2H12B2N)2": {"search": "The learned potential OrbMol-v2 relaxed 24 shaken starts, with any groups turned, and no other isomer tried. DFT relaxed the shape that it has in the crystal's start, and the potential's lowest. They ended within 0.3 kJ/mol.", "ligand_atoms_at_bonding_distance": "Ba has 4 B and 8 H and 3 N", "dipole_D": 7.24, "structure_Å": "Ba 0.210 -0.155 0.219; N -0.849 1.450 3.414; N 3.094 -2.445 -0.501; N 1.072 2.008 -1.559; N -2.058 -1.815 -0.708; N -1.923 1.211 -1.425; C -0.168 1.220 4.714; C -1.975 2.391 3.637; C 3.494 -3.608 0.332; C 4.027 -2.351 -1.650; C 2.016 2.833 -0.787; C 1.764 1.418 -2.712; C -1.720 -2.689 -1.841; C -2.397 -2.642 0.460; C -2.706 2.097 -0.549; C -0.079 2.822 -1.982; C -3.183 -0.925 -1.040; C -1.262 1.999 -2.482; C -2.807 0.186 -2.016; B 0.191 2.111 2.396; B -1.431 0.062 2.881; B 3.206 -1.116 0.382; B 1.617 -2.679 -1.044; H 0.220 2.173 5.103; H 0.668 0.527 4.557; H -0.876 0.778 5.432; H -2.485 2.569 2.681; H -1.590 3.348 4.022; H -2.690 1.956 4.351; H 3.434 -4.532 -0.265; H 2.809 -3.683 1.186; H 4.519 -3.463 0.704; H 5.054 -2.196 -1.284; H 3.736 -1.498 -2.276; H 3.975 -3.272 -2.251; H 2.861 2.210 -0.458; H 1.513 3.239 0.103; H 2.412 3.674 -1.395; H 2.117 2.202 -3.417; H 1.105 0.728 -3.258; H 2.630 0.843 -2.356; H -2.598 -3.296 -2.152; H -0.901 -3.361 -1.554; H -1.376 -2.102 -2.704; H -2.623 -1.999 1.323; H -1.540 -3.285 0.711; H -3.274 -3.294 0.259; H -2.053 2.831 -0.061; H -3.185 1.516 0.250; H -3.490 2.632 -1.128; H 0.222 3.530 -2.788; H -0.384 3.438 -1.122; H -3.556 -0.492 -0.099; H -4.024 -1.511 -1.478; H -1.989 2.688 -2.969; H -0.924 1.301 -3.265; H -2.291 -0.247 -2.887; H -3.740 0.653 -2.402; H 0.575 3.184 2.834; H -2.245 -0.384 3.673; H 4.356 -0.970 0.762; H 1.568 -3.702 -1.710; H -0.387 2.280 1.317; H 1.145 1.343 2.262; H -1.975 0.271 1.791; H -0.493 -0.731 2.752; H 2.872 -0.163 -0.329; H 2.444 -1.230 1.345; H 1.297 -1.709 -1.745; H 0.864 -2.775 -0.068"}}}, "run_times": ["r²SCAN single point on a molecule, to choose its spin, in VASP (70 atoms): 47 s on 32 vCPUs (AMD EPYC).", "rev-vdW-DF2 relaxation of a crystal and its cell in VASP (280 atoms): 1,963 s on 32 vCPUs (AMD EPYC).", "single points on a crystal, up to r²SCAN+rVV10, in VASP (280 atoms): 758 s on 32 vCPUs (Intel Xeon).", "single points on a crystal, up to PBE0, in VASP (280 atoms): 2,522 s on 32 vCPUs (AMD EPYC).", "rev-vdW-DF2 single point on a molecule in its crystal's shape, in VASP (70 atoms): 221 s on 32 vCPUs (AMD EPYC).", "a search of a molecule's shapes, with the learned potential OrbMol-v2 (70 atoms): 121 s on 8 vCPUs (Intel Xeon).", "rev-vdW-DF2 relaxation of a molecule in VASP, 2 runs (70 atoms): 411 to 467 s each on 32 vCPUs (AMD EPYC).", "single points on a molecule, up to r²SCAN+rVV10, in VASP (70 atoms): 428 s on 32 vCPUs (AMD EPYC).", "single points on a molecule, up to PBE0, in VASP (70 atoms): 286 s on 32 vCPUs (AMD EPYC)."]}